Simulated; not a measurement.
{"title": "A matched pair for the selective deposition of Mo: Mo(C₆H₆)₂, with no inhibitor, on Mo(110) and on ZrO₂", "precursor": "Mo(C₆H₆)₂ [bis(benzene)molybdenum]", "co-reactant": "H₂ [hydrogen]", "series": ["Selective deposition: each precursor, with no inhibitor, on two surfaces. The first is bare Mo(110), and the second is hydroxylated monoclinic ZrO₂(-111), with 4.5 bridging OH per nm²", "Selective deposition: Mo(C₆H₆)₂ [bis(benzene)molybdenum], with no inhibitor, on two surfaces. The first is bare Mo(110), and the second is each member in turn"], "method": "Plane-wave PAW DFT, on periodic slabs. Learned potentials quenched any glass and proposed the poses and paths, and r²SCAN+rVV10 refined the lowest, so it gives the structures, bond lengths and charges. The other functionals' energies are single points on those structures, with hybrids only where the slab has a gap. A lower pose or path may exist, and only a few sorts of first reaction were searched.", "known_errors": "Such calculations failed our test of whether they predict a measured selectivity. A kinetic rule, which we fixed beforehand, turned their energies into a call of growth on one surface, on the other, or with no selectivity. It was right for 22 of 50 published cases (44%), where always saying “no selectivity” is right for 25. Of the 25 selective cases it got 6 and had 3 backwards, and it called 9 of the other 25 selective. Where all the functionals agreed it was right for 19 of 38. On 24 further cases it got 11, as does that same guess. This tests the slabs, the energies and that rule together, and says nothing of any one energy's accuracy. The simpler comparisons of rates that are given here weren't tested themselves, and neither they nor the methods' agreement should be read as a forecast of whether or where a film grows. Each surface is one small, ideal patch, which is taken to stay as it is. A rate is that of the most reactive site that was found, however scarce, so a face with few such sites can seem as reactive as one with many. Steps, grain boundaries, dirt, later reactions, the precursor's decomposition in the gas and the growth of nuclei are left out, so a ratio of first steps' rates isn't a film's selectivity. This method's transition states missed our check against measurements: r²SCAN+rVV10 put 18 of 19, mostly of small molecules on silicon and metals, lower against the gas than experiments do, and was off by 0.38 eV on average (76% of their mean size, or 3.7 decades in a rate at 250 °C), and rev-vdW-DF2 by 0.30 eV (59%). A second check judged r²SCAN+rVV10's mean errors by pass marks that we fixed beforehand. Its measurements are mostly of small molecules, and its desorptions mostly of weakly bound ones, near 200 K. The 55 free-energy barriers to desorption from metals were 22% off, mostly too high, which passes, but is no better than guessing one value for all (rev-vdW-DF2 was 30% off, mostly too low, and misses). Without Au and Ag r²SCAN+rVV10's error is 32%, which would miss. The 31 on bare oxides and graphite were 18% off, which passes (rev-vdW-DF2 was 29% off, and misses). The 20 prefactors of desorption were 1.5 decades off, mostly too high, which only just passes, but is no better than guessing one value for all. The 16 free-energy barriers to a first reaction on metals were 26% off, mostly too low, which misses (rev-vdW-DF2 was 26% off, mostly too low, and misses). The 14 free-energy barriers to a layer's decomposition on metals were 51% off, mostly too high, which misses, and is no better than guessing one value for all (rev-vdW-DF2 was 50% off, and misses). The worst was four times too high, in a perfect layer that left its fragments no free site, and 3 more layers gave no value. The 10 chances that a precursor reacts at a collision were 4.2 decades off, too high in 8, which misses, and is no better than guessing one value for all (rev-vdW-DF2 was 4.0 decades off, too high in 8, and misses). About half of those references are our estimates from the dose that saturates a face, whereas the calculation is for its best site. The 12 chances that H₂ or CH₄ reacts at a collision with a metal were 1.6 decades off, too high in 12, which passes (rev-vdW-DF2 was 1.0 decades off, too high in 10, and passes). The 43 full layers' densities were 27% off, which misses. On metals the outcome was right for 42 of 43 molecules that react on heating, and 18 of 27 that leave whole, which misses. Another 5 of its slowest cases hadn't ended. No rate was checked for a precursor of Mo, Ru or Hf, on a native oxide, or for any precursor on a layer.", "definitions": "Energies are electronic ones, in eV, with no zero-point term. A binding energy, a top and a reaction energy count from the surface and the molecule apart, and are negative where they lie lower. A reaction's top is its highest saddle, or what stands in for one, and its products may lie higher still. Its barrier is that top above the whole molecule's bound state, as it's given. No barrier was searched between that state and the gas or a path's start, so the desorption barrier is taken as the binding's size. A reaction's values are those of the site where its path was followed, and its product may lie lower at another. A table of the fastest reaction's rates takes each method's own fastest at each temperature. A star marks what is bound to the surface, and ·H a molecule or ligand that has taken up a hydrogen.", "rates": {"about": "Rates are by transition-state theory, from each named method's energies on r²SCAN+rVV10's structures, with a value for each temperature. The spread is the range of the methods' logarithms. rev-vdW-DF2 and optB88-vdW are close kin, so their agreement shows little. Gases are ideal, with their translation, rigid rotation, symmetry number and spin. Calculated vibrations are r²SCAN+rVV10's harmonic ones, of the whole molecule and of the surface's light atoms that it engages. A small imaginary one counts as real, and any under 50 cm⁻¹ is raised to that. Estimated vibrations come from a rule of ours, which turns a gas's rigid motions into soft vibrations and is fitted to calculated ones, so their prefactors are only typical ones. On 919 calculated states, most of them outside that fit, it misses the free energy's thermal part by 12% on average (about 13-fold in a rate at 280 °C), and by far more with bulky ligands, so it's shifted to match a like calculated state where there is one. Every site is taken to cover 0.2 nm², to match the calculated one, to ignore its neighbours and to trap each molecule that strikes it while it's empty. Desorption follows from that by detailed balance. “At once” marks a constant over kT/h, about 10¹³ s⁻¹, where this theory fails and no spread is given. A reaction's rate is how fast an unreacted site is converted for good, if that were its only reaction. A product can fall back until its by-product leaves, or until a further step uses it up, which is assumed to take a second. Only the time that a site spends unreacted is counted, so a rate can exceed that step's. An H atom that splits off an arriving molecule on a metal is assumed not to return. The rate includes the wait for a molecule, so it can't exceed the collisions, and methods that all reach that limit may still differ on the barrier. Tunnelling, other conformers and a weakly bound molecule's free gliding are left out, so the spread isn't the whole error. These are single steps on an ideal face, and not rates of growth.", "celsius": [150, 250, 350], "pressures_Pa": {"precursor": 10, "co-reactant": 100}}, "surfaces": {"Mo(110)": {"is": "bare Mo(110)", "work_function_eV": {"r²SCAN+rVV10": 4.74}}, "ZrO₂": {"is": "hydroxylated monoclinic ZrO₂(-111), with 4.5 bridging OH per nm²", "note": "Every OH bridges two Zr, whereas half of those on the like face of HfO₂ are terminal, so the two differ in their sites as well as their cation.", "slab's_band_edges_from_the_vacuum_eV": {"r²SCAN+rVV10": {"highest_filled": -6.52, "lowest_empty": -2.09}, "HSE06-D3(BJ)": {"highest_filled": -7.22, "lowest_empty": -1.67}}}}, "precursor_on_the_clean_surfaces": {"Mo(110)": {"cell": "1.12 nm², 64 atoms before the gas, 3×3 k-points and 510 eV", "doubts": ["Some of these results are doubtful; see the notes after them."], "whole_molecule": {"held_by": "3 bonds between its Mo and the face's Mo and 15 bonds between its C and the face's Mo", "shortest_distances_Å": {"its Mo to the face's Mo": 2.44, "its C to the face's Mo": 2.16}, "its_most_stretched_bond": "Mo–C, by 128%", "bader_charge_of_the_bound_molecule_e": -2.13, "binding_energy_eV": {"r²SCAN+rVV10": -4.48, "rev-vdW-DF2": -4.0, "optB88-vdW": -3.71, "spread": "0.77 eV (17%)"}, "vibrations": "calculated"}, "fastest_reaction_by_r²SCAN+rVV10_at_250_C": {"equation": "Mo(C₆H₆)₂ → C₁₂H₁₁Mo* + H*, by C–H scission", "doubts": ["Its top is the highest structure on the lowest way through all that DFT's search calculated, and may be no true saddle.", "Some of these results are doubtful; see the notes after them."], "sort": "scission of one of its C–H bonds", "lengths_at_its_top_Å": {"C–H, parting": 1.58}, "bader_charge_of_the_gas's_atoms_at_its_end_e": -2.71, "reaction_energy_eV": {"r²SCAN+rVV10": -4.9, "rev-vdW-DF2": -4.37, "optB88-vdW": -4.07, "spread": "0.83 eV (17%)"}, "vibrations": "calculated", "log10_prefactor_per_second_at_250_C": 13.2, "notes_on_the_results": {"doubts": ["An approximate top stands in for its transition state, so its rate is rough.", "On its path the molecule comes near its periodic image, so the values include that contact."]}}, "log10_rate_of_the_fastest_reaction_per_site_per_second": {"r²SCAN+rVV10": [4.2, 4.2, 4.1], "rev-vdW-DF2": [4.2, 4.2, 4.1], "optB88-vdW": [4.2, 4.2, 4.1], "spread": [0.0, 0.0, 0.0]}, "notes_on_the_results": {"doubts": ["The bound molecule comes within 2.0 Å of its periodic image, so its energy includes that contact.", "The bound molecule has a bond far longer than in the gas (Mo–C, by 128%), so it's only loosely called whole. Its binding, and the barriers that count from it, are those of a molecule that has already opened or partly come apart."]}}, "ZrO₂": {"cell": "1.33 nm², 126 atoms before the gas, 1×1 k-points and 540 eV", "whole_molecule": {"held_by": "no bond or hydrogen bond, going by distances", "shortest_distances_Å": {"its C to the face's Zr": 2.95}, "bader_charge_of_the_bound_molecule_e": 0.02, "binding_energy_eV": {"r²SCAN+rVV10": -0.92, "rev-vdW-DF2": -0.74, "optB88-vdW": -0.94, "HSE06-D3(BJ)": -1.08, "ωB97M-V": -0.99, "spread": "0.34 eV (37%)"}, "vibrations": "calculated", "desorption": {"log10_prefactor_per_second_at_250_C": 16.4, "log10_rate_constant_per_second": {"r²SCAN+rVV10": [6.8, 8.6, 9.9], "rev-vdW-DF2": [9.0, 10.4, 11.4], "optB88-vdW": [6.5, 8.4, 9.7], "HSE06-D3(BJ)": [4.8, 7.1, 8.6], "ωB97M-V": [5.9, 7.9, 9.3], "spread": [4.2, 3.3, 2.8]}}}, "fastest_reaction_by_r²SCAN+rVV10_at_250_C": {"equation": "Mo(C₆H₆)₂ → Mo(C₆H₆)* + C₆H₆", "doubts": ["Some of these results are doubtful; see the notes after them."], "sort": "loss of its C₆H₆ to the gas", "lengths_at_its_top_Å": {"Mo–C, parting": 2.27, "Mo–O, forming": 2.83}, "reaction_energy_with_the_by_product_in_the_gas_eV": {"r²SCAN+rVV10": -0.15, "rev-vdW-DF2": 0.03, "optB88-vdW": -0.18, "HSE06-D3(BJ)": -0.38, "ωB97M-V": -0.06, "spread": "0.41 eV (273%)"}, "vibrations": "calculated", "log10_prefactor_per_second_at_250_C": 12.6, "notes_on_the_results": {"doubts": ["An approximate top stands in for its transition state, so its rate is rough.", "Its saddle is DFT's version of a proposed path's top, and wasn't joined to the reactants and the product, so a higher one may lie on the way."]}}, "log10_rate_of_the_fastest_reaction_per_site_per_second": {"r²SCAN+rVV10": [-5.1, -4.1, -3.4], "rev-vdW-DF2": [-7.2, -5.8, -4.9], "optB88-vdW": [-3.7, -3.0, -2.5], "HSE06-D3(BJ)": [-3.5, -2.7, -2.2], "spread": [3.7, 3.1, 2.7]}, "other_reactions": [{"equation": "O–H* + Mo(C₆H₆)₂ → O–Mo(C₆H₆)(C₆H₆·H)*", "doubts": ["Some of these results are doubtful; see the notes after them."], "r²SCAN+rVV10": {"reaction_energy_eV": -0.12}, "notes_on_the_results": {"doubts": ["At 250 °C its product mostly falls back.", "Its saddle is DFT's version of a proposed path's top, and wasn't joined to the reactants and the product, so a higher one may lie on the way."]}}]}}, "co_reactant_on_the_clean_surface": {"Mo(110)": {"cell": "1.12 nm², 64 atoms before the gas, 3×3 k-points and 510 eV", "whole_molecule": {"held_by": "2 bonds between its H and the face's Mo", "shortest_distances_Å": {"its H to the face's Mo": 1.88}, "its_most_stretched_bond": "H–H, by 17%", "bader_charge_of_the_bound_molecule_e": -0.17, "binding_energy_eV": {"r²SCAN+rVV10": -0.5, "rev-vdW-DF2": -0.4, "optB88-vdW": -0.35, "spread": "0.15 eV (30%)"}, "vibrations": "calculated", "desorption": {"log10_prefactor_per_second_at_250_C": 14.5, "log10_rate_constant_per_second": {"r²SCAN+rVV10": [9.2, 10.2, 10.9], "rev-vdW-DF2": [10.3, 11.1, 11.7], "optB88-vdW": [10.9, 11.6, 12.1], "spread": [1.7, 1.4, 1.2]}}}, "fastest_reaction_by_r²SCAN+rVV10_at_250_C": {"equation": "H₂ → H* + H*", "sort": "scission of its H–H bond", "lengths_at_its_top_Å": {"H–H, parting": 1.06}, "bader_charge_of_the_gas's_atoms_at_its_end_e": -0.98, "barrier_eV": {"r²SCAN+rVV10": 0.05, "rev-vdW-DF2": 0.07, "optB88-vdW": 0.08, "spread": "0.03 eV"}, "top_eV": {"r²SCAN+rVV10": -0.45, "rev-vdW-DF2": -0.34, "optB88-vdW": -0.27, "spread": "0.18 eV (40%)"}, "reaction_energy_eV": {"r²SCAN+rVV10": -1.62, "rev-vdW-DF2": -1.41, "optB88-vdW": -1.33, "spread": "0.29 eV (18%)"}, "vibrations": "calculated"}, "log10_rate_of_the_fastest_reaction_per_site_per_second": {"r²SCAN+rVV10": [6.3, 6.2, 6.2], "rev-vdW-DF2": [6.3, 6.2, 6.1], "optB88-vdW": [6.2, 6.2, 6.1], "spread": [0.1, 0.0, 0.1]}}}, "co_reactant_on_what_the_precursor_leaves_at_250_C": {"ZrO₂": {"the_fragment": "It's the product of Mo(C₆H₆)₂ → Mo(C₆H₆)* + C₆H₆. The fragment is taken as given. By r²SCAN+rVV10 at 250 °C and 10 Pa it forms at 10^-4.1 s⁻¹ for each site. That first reaction has doubts of its own. An atom that is called the face's may be the fragment's.", "cell": "1.33 nm², 139 atoms before the gas, 1×1 k-points and 540 eV", "whole_molecule": {"held_by": "no bond or hydrogen bond, going by distances", "shortest_distances_Å": {"its H to the face's Zr": 3.29}, "bader_charge_of_the_bound_molecule_e": -0.01, "binding_energy_eV": {"r²SCAN+rVV10": -0.11, "rev-vdW-DF2": -0.1, "optB88-vdW": -0.13, "HSE06-D3(BJ)": -0.14, "ωB97M-V": -0.13, "spread": "0.04 eV (36%)"}, "vibrations": "calculated", "desorption": {"log10_prefactor_per_second_at_250_C": 13.1, "log10_rate_constant_per_second": {"r²SCAN+rVV10": [12.9, 13.0, 13.0], "rev-vdW-DF2": ["at once", "at once", 13.1], "optB88-vdW": [12.7, 12.8, 12.9], "HSE06-D3(BJ)": [12.5, 12.7, 12.7], "ωB97M-V": [12.7, 12.8, 12.8], "spread": [null, null, 0.4]}}}, "reactions": [{"equation": "Mo(C₆H₆)* + H₂ → MoH(C₆H₆·H)*", "doubts": ["Some of these results are doubtful; see the notes after them."], "r²SCAN+rVV10": {"reaction_energy_eV": -0.72}, "notes_on_the_results": {"doubts": ["No path was found.", "Its reaction energy is that of a lower form of the product, to which no way was calculated."]}}, {"equation": "Mo(C₆H₆)* + H₂ → Mo(H₂)* + C₆H₆, with the co-reactant's H–H bond parted", "r²SCAN+rVV10": {"reaction_energy_with_the_by_product_in_the_gas_eV": 2.23, "the_same_with_the_product_settled_to_a_lower_form_which_the_rates_do_not_use_eV": 1.76}, "notes_on_the_results": {"doubts": ["No path was found."]}}]}}, "comparison": {"about": "These are calculated steps on ideal slabs, and no forecast of whether or where a film grows, even where the methods agree. A rule that we built on such steps called 22 of 50 published cases of selective deposition rightly (44%), where always saying “no selectivity” gets 25. What follows comes from the same states as the rates above. The precursor's uptake is how often an empty site gains it for at least a second. Where the bound molecule stays that long, every collision is assumed to count, less any that a calculated saddle before that state turns back. Otherwise it's the collisions times the chance of its likeliest reaction that leaves its central atom there. It has a range where a product can fall back or carry that atom off, or where the whole molecule, if it ignored its neighbours, would fill most sites but leaves within a second, as the further step that uses that state up takes a second or no time. Where r²SCAN+rVV10 has a by-product leave within that second, its calculated exit is the further step, and gives no range.", "log10_of_the_precursor's_uptake_on_Mo(110)_over_that_on_ZrO₂": {"r²SCAN+rVV10": [9.3, 8.3, 7.5], "rev-vdW-DF2": [11.4, 10.0, 9.0], "optB88-vdW": [8.0, 7.2, 6.6], "spread": [3.4, 2.8, 2.4]}, "at_250_C": "By r²SCAN+rVV10, on Mo(110) the precursor binds by 4.5 eV and stays, and is assumed to be taken up at every collision, which is an upper limit, as any barrier on its way in is left out. On Mo(110) its bound state already has a bond far longer than in the gas, and so is partly reacted. On ZrO₂ the precursor is taken up by reacting (Mo(C₆H₆)₂ → Mo(C₆H₆)* + C₆H₆), at very roughly 10^-4 s⁻¹. On ZrO₂ the top is approximate, so the rate is rough. On ZrO₂ part of that reaction's way has no calculated top, so the rate may be too high. On ZrO₂ that reaction may have an easier way than the one that is given, so the rate may be too low. Its calculated uptake is at least tenfold faster on Mo(110) by all 3 methods."}, "run_times": {"about": "Measured hours of all the calculations that this pair draws on, most of which other records share. A card is a GPU.", "programs": ["dft", "dft", "PET-MAD-S 1.6.0", "dft-python", "simple-dftd3 1.7"], "r²SCAN+rVV10": {"core_hours": 1028.84}, "rev-vdW-DF2": {"core_hours": 36.37}, "optB88-vdW": {"core_hours": 35.09}, "HSE06-D3(BJ)": {"core_hours": 68.96, "card_hours": 0.01}, "ωB97M-V": {"core_hours": 165.09, "card_hours": 0.02}, "searches, and other runs": {"core_hours": 315.3, "card_hours": 0.29}}}